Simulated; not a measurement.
{"formula": "Co(NO3)2·2H2O", "space_group": "P2_1/c", "property": "band gap", "method": {"name": "HSE06, without phonons or spin–orbit coupling", "program": "dft", "known_error": "In our tests on 44 magnetic insulators of 3d metals, HSE06 missed the measured gap, mostly an edge of absorption, by 0.7 eV on average, and was usually too wide."}, "notes": ["Excitations within a partly filled d shell can absorb light far below this gap.", "Coordinates of k are in the reciprocal axes of the conventional cell.", "The remaining notes are on the crystal's structure and ground state.", "r²SCAN+U+rVV10 can choose the wrong magnetic order, or give one to a crystal that really has none."], "structure": {"cell": {"a": 5.59, "b": 8.491, "c": 7.953, "beta": 132.28}, "sites": [["Co", "2a", 0, 0, 0], ["N", "4e", 0.0843, 0.1999, 0.3475], ["H", "4e", 0.3705, -0.0128, 0.7788], ["H", "4e", 0.4648, 0.6112, 0.1677], ["O", "4e", 0.0418, 0.5728, 0.267], ["O", "4e", 0.0493, 0.7387, 0.5894], ["O", "4e", 0.3232, 0.242, 0.8939], ["O", "4e", 0.4909, 0.0119, 0.2552]], "relaxed_in": "r²SCAN+U+rVV10 (U = 2.3 eV on Co)", "starting_structure": "a calculated one from the Materials Project"}, "values": {"band_gap_eV": 4.34, "gap_type": "indirect", "valence_top_at": "zone-boundary point k = (0.5, 0, 0)", "conduction_bottom_at": "Γ", "least_direct_gap_eV": 4.4, "least_direct_gap_at": "Γ", "sizes_of_the_largest_moments_within_atomic_spheres_μB": {"Co": 2.63}}, "ground_state": {"method": "r²SCAN+U+rVV10", "program": "dft", "energy_above_hull_meV_per_atom": 0, "band_gap_eV": 3.31, "magnetic_order": "antiferromagnetic"}, "run_times": {"this_property": ["HSE06 single point with band energies (30 atoms, 24 k-points, bands at 4 k-points, spin-polarised): 2.0 min on 16 vCPUs (Intel Xeon)."]}}